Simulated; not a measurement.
{"formula": "LaAgSi2", "space_group": "Cmcm", "property": "plasma frequency and Fermi velocity", "method": {"name": "r²SCAN", "program": "The DFT code and BoltzTraP2 26.3.1", "known_error": "In our tests on 28 metals, its plasma frequencies missed the measured ones by 13% in the median and were mostly too high, most of all in the magnets Fe and FeSn, at 1.7 and 2.6 times the measured."}, "notes": ["BoltzTraP2 interpolated the bands from 1454 irreducible k-points. The sums over the Fermi surface are at 300 K, without spin–orbit coupling. The plasma frequency is Drude's, unscreened. All electrons are taken to have one mean free path λ, which isn't calculated. Correlations that make electrons heavier are left out."], "structure": {"cell": {"a": 4.354, "b": 17.527, "c": 4.292}, "sites": [["La", "4c", 0, 0.099, 0.25], ["Ag", "4c", 0, 0.7521, 0.25], ["Si", "4c", 0, 0.3342, 0.25], ["Si", "4c", 0, 0.4675, 0.25]], "relaxed_in": "r²SCAN", "starting_structure": "a calculated one from the Materials Project"}, "values": {"plasma_frequency_eV": 3.6, "rms_fermi_velocity_1e5_m_per_s": 6.19, "resistivity_times_mean_free_path_1e-16_ohm_m2": 24.8, "lowest_plasma_frequency_eV": 3.32, "highest_plasma_frequency_eV": 4.03, "resistivity_times_mean_free_path_along_best_axis_1e-16_ohm_m2": 21.6, "resistivity_times_mean_free_path_along_worst_axis_1e-16_ohm_m2": 27.4}, "ground_state": {"method": "r²SCAN", "program": "dft", "energy_above_hull_meV_per_atom": 0, "magnetic_order": "none"}, "notes_on_the_results": {"notes": ["The plasma frequency is 4.03 eV along c, 3.41 along b and 3.32 along a, with a root mean square of 3.60. On their own k-mesh, these sums have 0.27 states per eV and atom at the Fermi level.", "The resistivity times λ is 21.6 × 10⁻¹⁶ Ω m² along c, 26.2 along b and 27.4 along a, with a harmonic mean of 24.8."]}, "run_times": {"this_property": ["r²SCAN single point with band energies (8 atoms, 270 k-points, bands at 88 k-points): 23 s on 4 vCPUs (AMD EPYC).", "r²SCAN single point with band energies, 6 runs (8 atoms, 270 k-points): from 12 s (bands at 320 k-points) to 33 s (bands at 1,454 k-points) on 16 vCPUs (AMD EPYC), summing to 1.8 min.", "BoltzTraP2, band interpolation and Boltzmann transport, 4 runs (8 atoms, 4 bands): from 4 s (88 irreducible k-points) to 11 s (1,454 irreducible k-points) on 4 vCPUs (Intel Xeon), summing to 26 s.", "Together these used 32 vCPU-minutes."]}}